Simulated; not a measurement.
{"formula": "DyCu2InO4", "space_group": "P-3m1", "property": "refractive index and optical absorption", "method": {"name": "r²SCAN by independent particles, moved to HSE06's gap, without excitons, local fields, phonons or spin–orbit coupling", "program": "our DFT code", "known_error": "We have no test with 4f electrons held in the core, and in our tests on 54 other crystals with direct gaps over 1.2 eV, it missed the refractive index measured below the gap by 3% on average."}, "notes": ["Spin–orbit coupling, which is left out, may lower the onsets.", "The onsets share the error of HSE06's gap. In our tests on 80 compounds of Cu or Ag, HSE06 missed the measured gap by 0.35 eV on average, and was usually too narrow.", "The remaining notes are on the crystal's structure and ground state.", "Dy is calculated as trivalent, with its 4f electrons held in the core, so their moment and levels are left out. Its PAW file is pslibrary's, regenerated with an added f projector that was set by agreement with VASP.", "r²SCAN binds monovalent Cu in oxides too weakly against divalent Cu and the metal, by about 0.1 eV for each Cu atom in our test against measurement. So it makes Cu₂O unstable against CuO and Cu, though the real one is stable.", "r²SCAN puts Cu's and Ag's filled d levels too high, so such a compound's gap is typically 0.8 to 1.5 eV too narrow, and can close."], "caution": "Some of these results are doubtful; see the notes after them.", "values": {"refractive_index_at_long_wavelengths": 2.06, "electronic_permittivity": 4.23, "refractive_index_at_589_nm": 2.13, "refractive_index_at_589_nm_by_polarisation": {"across c": 2.19, "along c": 2.01}, "birefringence_at_long_wavelengths": 0.143, "birefringence_at_589_nm": 0.18, "abbe_number": null, "onset_of_direct_absorption_at_1_per_μm_eV": 3.08, "onset_above_band_gap_eV": 1.18, "onset_of_direct_absorption_at_10_per_μm_eV": 4.65, "direct_absorption_at_589_nm_per_μm": 0, "efficiency_of_an_ideal_solar_cell_0.5_μm_thick_by_direct_absorption_percent": 3.3}, "structure": {"cell": {"a": 3.427, "c": 11.421}, "sites": [["Dy", "1a", 0, 0, 0], ["Cu", "2d", "1/3", "2/3", 0.2527], ["In", "1b", 0, 0, 0.5], ["O", "2d", "1/3", "2/3", 0.0942], ["O", "2d", "1/3", "2/3", 0.4124]], "relaxed_in": "r²SCAN", "starting_structure": "a calculated one from the Open Quantum Materials Database"}, "ground_state": {"method": "r²SCAN", "program": "our DFT code", "energy_above_hull_meV_per_atom": 42, "magnetic_order_without_4f_moments": "none"}, "notes_on_the_results": {"notes": ["Every transition is moved up by 1.47 eV, which makes the least direct gap 2.75 eV, as in HSE06. The band gap in HSE06 is 1.90 eV, and without phonons nothing is absorbed between the two.", "The transition across r²SCAN's least direct gap, at Γ, is weak: its Kane energy 2|p|²/m is 0.21 eV, as a mean over polarisations (0.31 across c and 0.00 along c). That is summed over the 2 transitions within about 0.03 eV of the lowest. The first transition at that point whose mean Kane energy is 1 eV or more lies 2.30 eV higher.", "Direct absorption that is under 1 per μm, but can still matter in a thick piece, begins at the least direct gap of 2.75 eV.", "Some polarisation reaches 1 per μm at 2.78 eV, and at 3.73 eV all of them do, a spread of 0.95 eV. By axis, it is first reached at 2.78 eV across c and 3.73 eV along c. In between, the strongest absorption falls back to 0.97 per μm, at 2.99 eV.", "Up to 10 eV, the mean ε₂, smoothed by 0.1 eV, has a peak of 9.1 at 5.4 eV.", "The mean index rises by 0.0651 from 656 to 486 nm, for an Abbe number of 17.4, which doesn't count, since with phonons the crystal would absorb some of that light across its indirect gap.", "Sunlight (AM1.5G) offers 16.9 mA/cm² above the band gap of 1.90 eV, of which a film 500 nm thick on a mirror, with no reflection at its front, absorbs 2.3 by direct transitions. With only the radiative loss of a perfect absorber with that gap, a film's efficiency would be 3.3%. With so indirect a gap a real film also absorbs with a phonon's help, as silicon does, and could be far more efficient. That is as uncertain as the absorption near the edge.", "The shift exceeds the gap that it corrects, so the strength of the absorption near the edge is uncertain. The 4f electrons of Dy are held in the core, so every transition from or to them is missing, and the real crystal can absorb light below these onsets."]}, "run_times": {"this_property": ["Our DFT code, HSE06 single point with band energies (8 atoms, 144 k-points, bands at 5 k-points): 74 s on 16 vCPUs (Intel Xeon).", "Our DFT code, r²SCAN single point with independent-particle optics (8 atoms, 300 k-points, 74 bands, k·p interpolation between the k-points): 56 s on 4 vCPUs (Intel Xeon).", "Our DFT code, r²SCAN single point with independent-particle optics (8 atoms, 300 k-points, 1 k-point for the optics, 17 empty bands): 19 s on 4 vCPUs (Intel Xeon).", "Together these used 25 vCPU-minutes."]}}